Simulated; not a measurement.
{"formula": "CoNiSi4", "space_group": "P4/mmm", "property": "phonon-limited electrical resistivity", "method": {"name": "Harmonic phonons and their coupling to the electrons by linear response in r²SCAN, without spin–orbit coupling, and then the Boltzmann equation, whose result our own script scales to the converged plasma energy", "program": "dft", "known_error": "In our tests it gave 0.35 to 1.6 times the measured resistivities of 37 compounds, and typically 0.85 times."}, "notes": ["The resistivity is the ordered model's. Scattering by disorder is left out, and can far outweigh the phonons', so the disordered alloy's may be many times higher.", "The mesh of phonons stands for a supercell 11 Å wide. The electrons' smearing of 0.4 eV, with which the phonons were calculated, can hide a weak charge-density wave.", "The resistivity that is given without an axis is the inverse of the conductivity's mean over directions, the mean free path is a mean too, and the plasma energy a root mean square.", "In our tests on 20 superconductors, λ in r²SCAN was typically 1.5 times the value inferred from experiment."], "caution": "Some of these results are doubtful; see the notes after them.", "structure": {"cell": {"a": 3.773, "c": 5.33}, "sites": [["Co", "1a", 0, 0, 0], ["Ni", "1d", 0.5, 0.5, 0.5], ["Si", "4i", 0, 0.5, 0.2458]], "relaxed_in": "r²SCAN", "starting_structure": "an ordered model of a disordered alloy, made by putting other elements into a structure from the Materials Project or the Crystallography Open Database and relaxing it with the learned potential PET-OMat"}, "values": {"resistivity_300K_microohm_cm": 6.3, "resistivity_by_axis_300K_microohm_cm": {"a": 6.1, "c": 6.9}, "resistivity_rise_300K_percent_per_K": 0.43, "resistivity_77K_microohm_cm": 0.5, "resistivity_of_8nm_wire_along_best_of_three_axes_300K_microohm_cm": 23, "current_weighted_mean_free_path_300K_nm": 24, "drude_lifetime_300K_fs": 23, "electronic_thermal_conductivity_by_wiedemann_franz_300K_W_per_m_K": 120, "plasma_energy_eV": 5.8, "plasma_energy_by_axis_eV": {"a": 6.0, "c": 5.6}, "root_mean_square_fermi_speed_1e6_m_per_s": 0.98, "states_of_both_spins_at_fermi_level_per_eV_per_atom": 0.17, "electron_phonon_coupling_lambda": 0.22, "transport_electron_phonon_coupling": 0.21, "phonon_energy_below_which_half_of_the_transport_coupling_lies_meV": 37, "phonon_energy_below_which_half_of_the_resistivity_at_77K_lies_meV": 18}, "ground_state": {"method": "r²SCAN", "program": "dft", "energy_above_hull_meV_per_atom": 0, "magnetic_order": "none"}, "notes_on_the_results": {"notes": ["In μΩ cm, the resistivity is 1207 times the transport coupling, λ_tr, over the square of the plasma energy in eV, times 0.86 for how fully 300 K excites the phonons, and times 0.97 for the rest: the current favours the states that scatter least, and the bands change within kT of the Fermi level. The rise with temperature and the value at 77 K are by Ziman's formula, which at 77 K lay 10 to 80% above the full Boltzmann equation in our tests.", "The wire is a square one along c, the best of three directions at right angles, whose walls scatter every electron diffusely. Wires in other directions may differ: in our two tests on cubic metals, they gave up to 7% more in NiAl, and about twice as much in ReO₃.", "The mean free path isn't scaled to the converged plasma energy, and its convergence with the mesh for the Fermi surface wasn't checked. With an eighth of the points on the mesh for the Fermi surface, the resistivity comes out within 1%, and the wire's differs by 21%. The full mesh's density of states is within 3% of the converged one. The phonons' own mesh wasn't refined. The phonons were calculated directly at none of the wavevectors that would double the primitive cell, so an instability there could be missed."]}, "run_times": {"this_property": ["r²SCAN single point, 2 runs (6 atoms): 5 s (108 k-points) and 7 s (1,210 k-points) on 4 vCPUs (AMD EPYC).", "r²SCAN relaxation (6 atoms, 490 k-points, 4 steps): 9 s on 4 vCPUs (AMD EPYC).", "r²SCAN DFPT electron–phonon coupling with its ground state, Boltzmann resistivity and Eliashberg equations (6 atoms, 9×9×9 k-mesh, 3×3×3 q-mesh, 22×22×22 fine k- and q-mesh): 44 min on 60 vCPUs (Intel Xeon).", "Together these used 44 vCPU-hours."]}}